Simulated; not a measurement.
{"formula": "HoGaO3", "space_group": "Pnma", "property": "quasiparticle band gap", "method": {"name": "G₀W₀ from r²SCAN, without phonons or spin–orbit coupling", "program": "our DFT code", "known_error": "In our tests on five crystals with 4f electrons in the core, to which it gave 4 to 7 eV, G₀W₀ from r²SCAN lay 0.4 to 2.2 eV above the measured gap, mostly an edge of absorption, which real 4f levels can lower."}, "notes": ["The 4f electrons of Ho are held in the core, so this is the gap between the other bands, and any 4f level inside it is missed. There is no harder PAW file with that core, so every run has the usual one for Ho.", "Excitons absorb light below this gap: by some tens of meV in a covalent semiconductor, by up to several tenths of an eV in an oxide, and by 1 to 4 eV where molecular ions or separate groups, such as NO₂⁻ or VO₄³⁻, hold them.", "Our DFT code gives the quasiparticle levels, and our own scripts extrapolate them in plane waves and k-points and interpolate them onto a denser mesh of k-points.", "The remaining notes are on the crystal's structure and ground state.", "Ho is calculated as trivalent, with its 4f electrons held in the core, so their moment and levels are left out. Its PAW file is pslibrary's, regenerated with an added f projector that was set by agreement with VASP."], "caution": "The crystal's structure or ground state is in some doubt; see the notes after the results.", "structure": {"cell": {"a": 5.524, "b": 7.515, "c": 5.221}, "sites": [["Ho", "4c", 0.0694, 0.25, 0.4807], ["Ga", "4a", 0, 0, 0], ["O", "4c", 0.4635, 0.25, 0.6096], ["O", "8d", 0.1958, 0.556, 0.6939]], "relaxed_in": "r²SCAN", "starting_structure": "a calculated one from the Materials Project"}, "values": {"band_gap_eV": 6.45, "gap_type": "direct", "valence_top_at": "Γ", "conduction_bottom_at": "Γ", "least_direct_gap_eV": 6.45, "numerical_error_eV": 0.07, "quasiparticle_weight_at_valence_top": 0.79, "quasiparticle_weight_at_conduction_bottom": 0.84, "gap_between_the_same_states_in_r²SCAN_eV": 4.79, "gap_between_the_same_states_with_bare_exchange_eV": 14.3}, "ground_state": {"method": "r²SCAN", "program": "our DFT code", "energy_above_hull_meV_per_atom": 27, "band_gap_eV": 4.79, "magnetic_order_without_4f_moments": "none"}, "notes_on_the_results": {"notes": ["On 32 k-points, with the screening and the empty bands cut off at 100 eV, G₀W₀'s gap is an unconverged 6.15 eV. Extrapolating the mesh, from 16 and 32 points, changes that by −0.01 eV. Extrapolating the basis, by runs with harder PAW files and cutoffs of up to 260 eV on a coarser mesh, and by a remainder that is fitted to higher cutoffs in small cells, changes it by +0.31 eV. The numerical error is about ±0.07 eV, mostly from the basis.", "The remaining notes are on the crystal's structure and ground state.", "Learned potentials relaxed some other structures of this formula and put them higher, and DFT didn't calculate them, so one may still be lower."]}, "run_times": {"this_property": ["Our DFT code, G₀W₀@r²SCAN quasiparticle energies with their ground state, 4 runs (20 atoms): from 12 s (2 k-points, 576 bands, 100 eV screening cutoff) to 88 s (16 k-points, 576 bands, 100 eV screening cutoff) on 4 vCPUs (Intel Xeon), summing to 3.4 min.", "Our DFT code, G₀W₀@r²SCAN quasiparticle energies with their ground state, 2 runs (20 atoms): 25 s (2 k-points, 2,164 bands, 260 eV screening cutoff) and 55 s (32 k-points, 576 bands, 100 eV screening cutoff) on 16 vCPUs (Intel Xeon).", "Our DFT code, r²SCAN single point with band energies (20 atoms, 54 k-points, bands at 7 k-points): 14 s on 4 vCPUs (Intel Xeon).", "Together these used 36 vCPU-minutes."]}}